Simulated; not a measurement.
{"formula": "RbI2", "space_group": "I4/mmm", "property": "lattice thermal conductivity", "of": {"temperature_K": 600}, "method": {"name": "the phonons' Boltzmann equation with three-phonon, four-phonon and isotope scattering, and wave-like tunnelling between branches, on forces from r²SCAN+rVV10", "program": "The DFT code, phono3py 4.13 and FourPhonon 1.3, with our own scripts for the force constants", "known_error": "In our tests near 300 K, some in PBEsol, crystals that were too anharmonic for this method or had imaginary modes came out at 0.3 to 4 times the measured value."}, "notes": ["An element's sites are numbered in the order in which the structure lists them.", "Wavevectors q are in the reciprocal axes of the conventional cell.", "The values leave out spin–orbit coupling.", "The remaining notes are on the crystal's structure and ground state.", "The gap of a halide in r²SCAN+rVV10 is typically 25 to 35% too narrow, by our tests.", "With spin–orbit coupling a gap in r²SCAN+rVV10 is usually too narrow, so it needn't be nearer the real one than the gap without."], "caution": "Some of these results are doubtful; see the notes after them.", "values": {"conductivity_W_per_m_K": null}, "structure": {"cell": {"a": 4.835, "c": 24.19}, "sites": [["Rb", "4e", 0, 0, 0.145], ["I", "4e", 0, 0, 0.3051], ["I", "4e", 0, 0, 0.4403]], "relaxed_in": "r²SCAN+rVV10", "starting_structure": "a calculated one, made by putting other elements into a structure from the Materials Project or the Crystallography Open Database and relaxing it with the learned potential PET-OMat"}, "ground_state": {"method": "r²SCAN+rVV10", "program": "dft", "energy_above_hull_meV_per_atom": 35, "magnetic_order": "none"}, "notes_on_the_results": {"notes": ["The conductivity isn't settled, since in displacements as large as thermal motion's at 600 K the cubic forces are 42.9% of the harmonic ones, and we trust force constants of the lattice at rest only up to 30%. The fitted force constants give no imaginary phonon.", "Its phonons' widths are on average 31.6% of their frequencies, counting none as over 100%, where we trust this perturbation theory only up to 8%. Without four-phonon scattering, whose calculated rates are unsure once they are so high, the mean width would be 16.6%. The solution itself came to 0.21 W/(m K), as a mean over directions. That and the figures below may be far off, and count as no values. In our tests, crystals that were too anharmonic mostly came out at 0.4 to 0.9 times their measured conductivities, but CuI at 4 times. The force constants were fitted to the forces in 108 randomly displaced supercells, with Born charges found by perturbation theory with r²SCAN.", "By direction, the solution came to 0.17 W/(m K) in the plane of a and b, and 0.28 along c.", "The heat capacity is 0.88 MJ/(m³ K). In displacements as large as classical thermal motion's, the cubic forces are 43% of the harmonic ones. The strongest bonds set that figure, which says little of a loosely held atom. Over all the modes, most of which carry little heat, the phonons' widths are on average 31.6% of their frequencies, and would be 16.6% without four-phonon scattering. Four-phonon collisions make 37% of the scattering of those that carry the heat.", "Half of the heat is carried by phonons below 20 cm⁻¹, and nine tenths below 63, in a spectrum that reaches 159 and whose widest gap runs from 106 to 150. Half is carried by free paths of over 1.8 nm, in modes that hold 2.3% of the heat capacity. Half is carried by phonons that are faster than 1.2 km/s, and half by those that live longer than 1.4 ps. These medians follow whichever modes still carry the heat, so more scattering can raise them.", "By frequency, in steps of 10 cm⁻¹ from zero, the shares of the heat are 16, 34, 22, 6, 5, 5, 3 and 3%, with 4% above 80. By branch, counted from the lowest at each wavevector, the first 6 carry 24, 26, 15, 5, 5 and 4%, and the other 12 together 21%.", "These are the 8 modes with the largest shares of the heat on this mesh of 2,166 wavevectors, each with its number of equivalent wavevectors, its frequency, speed and lifetime, and their joint share: branch 3 at q = (1/19, 0, 0), ×4, 7 cm⁻¹, 1.9 km/s, 12 ps, 2.2%; branch 3 at q = (1/19, 0, 1/3), ×8, 13 cm⁻¹, 2.8 km/s, 2.2 ps, 1.8%; branch 1 at q = (2/19, 1/19, 1/3), ×16, 10 cm⁻¹, 1.5 km/s, 5.3 ps, 1.8%; branch 2 at q = (2/19, 1/19, 1/3), ×16, 14 cm⁻¹, 2.5 km/s, 1.9 ps, 1.7%; branch 2 at q = (1/19, 0, 1/3), ×8, 8 cm⁻¹, 1.8 km/s, 5.1 ps, 1.7%; branch 1 at q = (1/19, 0, 1/3), ×8, 7 cm⁻¹, 1.5 km/s, 6.2 ps, 1.5%; branch 2 at q = (1/19, 0, 0), ×4, 6 cm⁻¹, 1.6 km/s, 9.9 ps, 1.4%; branch 2 at q = (2/19, 1/19, 0), ×8, 9 cm⁻¹, 1.5 km/s, 7.3 ps, 1.4%. The modes nearest Γ also stand for the longer waves that the mesh misses, so their shares, and those of the lowest frequencies, depend on the mesh. The four-phonon rates are sampled at random, so the lifetime and share of a mode that is scattered mostly that way can be far off.", "It would be 30% higher without four-phonon scattering, the same with one isotope of each element, and the same by relaxation times, which treat every collision as resisting the flow. Tunnelling between modes gives 59% of it, or 0.12 W/(m K), which is left out of the shares of the heat above. Our own correction for the longest sound waves, which phono3py's mesh samples poorly, gives 2% of the conductivity. In grains of 100 nm, whose walls scatter every phonon, it is 0.20 W/(m K), or 95% as much. That includes 0.12 W/(m K) of tunnelling, which was calculated again with the walls' scattering added to the modes' widths. Of the heat in those grains, tunnelling aside, half is carried below 21 cm⁻¹ and nine tenths below 63, and the lowest three branches carry 64%. With tunnelling, the conductivity within such a grain is 0.16 W/(m K) along a, 0.16 along b and 0.28 along c. Tunnelling isn't calculated again for the mean values without four-phonon scattering and with one isotope of each element, but is held at 0.12 W/(m K).", "By the fitted force constants, the lowest optical mode at Γ is 21 cm⁻¹, moving the atoms mostly perpendicular to c, with 63% of its kinetic energy on I (54% on I1) and 37% on Rb; and the lowest mode of the waves that double the cell, at the zone-boundary point q = (0, 0, 1), is 6 cm⁻¹, moving the atoms mostly perpendicular to c, with 66% of its kinetic energy on I (57% on I1) and 34% on Rb. Under 40 cm⁻¹ the fit can be off by tens of cm⁻¹, and can hide a weak instability. A mode can be low because its atoms are heavy, so these shares needn't show which atom is held most loosely.", "At 600 K its phonons are strongly damped. Heat then also shifts their frequencies, which is left out, and can change the value by a third or more.", "In its harmonic spectrum, by frozen waves, a mode at Γ or on the zone's boundary is too soft, beside the calculation's noise, to be sure of its frequency or that it's real."]}, "run_times": {"this_property": ["Drawing of randomly displaced supercells: 1 s on 4 vCPUs (AMD EPYC).", "r²SCAN+rVV10 single point, 88 runs: from 5 s (30 atoms, 6 k-points) to 25 s (30 atoms, 2×2×2 k-mesh) on 16 vCPUs, summing to 17 min.", "r²SCAN+rVV10 single point, 24 runs: from 21 s to 41 s (both of those: 18 atoms, 12 k-points) on 4 vCPUs (Intel Xeon), summing to 13 min.", "r²SCAN DFPT permittivity and Born charges with their ground state (6 atoms, 64 k-points, further k-points of its own for the field's response): 57 s on 4 vCPUs (Intel Xeon).", "phono3py and FourPhonon, phonon Boltzmann transport with three-phonon scattering and randomly sampled four-phonon processes, after a fit of force constants to given forces (6 atoms, 2,166 three-phonon q-points): 2.6 min on 16 vCPUs (Intel Xeon).", "Together these used 6.3 vCPU-hours."]}}